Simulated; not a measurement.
{"formula": "NiAgAu", "space_group": "P4/nmm", "property": "plasma frequency and Fermi velocity", "method": {"name": "r²SCAN", "program": "The DFT code and BoltzTraP2 26.3.1", "known_error": "In our tests on 28 metals, its plasma frequencies missed the measured ones by 13% in the median and were mostly too high, most of all in the magnets Fe and FeSn, at 1.7 and 2.6 times the measured."}, "notes": ["BoltzTraP2 interpolated the bands from 1356 irreducible k-points. The sums over the Fermi surface are at 300 K, without spin–orbit coupling. The plasma frequency is Drude's, unscreened. All electrons are taken to have one mean free path λ, which isn't calculated. Correlations that make electrons heavier are left out.", "These are the figures of the magnetic order that is given, and can change much with that order.", "The remaining notes are on the crystal's structure and ground state.", "r²SCAN can give a metal moments that are too large, or that the real one lacks, and can choose the wrong order."], "caution": "The crystal's structure or ground state is in some doubt; see the notes after the results.", "values": {"plasma_frequency_eV": 6.52, "rms_fermi_velocity_1e5_m_per_s": 6.15, "resistivity_times_mean_free_path_1e-16_ohm_m2": 10.0, "lowest_plasma_frequency_eV": 6.48, "highest_plasma_frequency_eV": 6.54, "resistivity_times_mean_free_path_along_best_axis_1e-16_ohm_m2": 9.76, "resistivity_times_mean_free_path_along_worst_axis_1e-16_ohm_m2": 10.1, "spin_polarisation_of_current_percent": 42}, "structure": {"origin_choice": 2, "cell": {"a": 2.879, "c": 10.936}, "sites": [["Ni", "2c", 0.25, 0.25, 0.057], ["Ag", "2c", 0.25, 0.25, 0.4054], ["Au", "2c", 0.25, 0.25, 0.7862]], "relaxed_in": "r²SCAN", "starting_structure": "a calculated one from the Alexandria database"}, "ground_state": {"method": "r²SCAN", "program": "dft", "energy_above_hull_meV_per_atom": 91, "magnetic_order": "ferromagnetic", "kind_of_order_is_decided_in_this_method": false}, "notes_on_the_results": {"notes": ["The plasma frequency is 6.54 eV in the ab plane and 6.48 along c, with a root mean square of 6.52.", "The resistivity times λ is 10.1 × 10⁻¹⁶ Ω m² in the ab plane and 9.76 along c, with a harmonic mean of 10.0.", "The mean plasma frequency is 5.49 eV for the majority spin and 3.51 eV for the minority spin, which add in squares. In these sums the two spins have 0.15 and 0.50 states per eV and atom, with root-mean-square velocities of 10.9 and 3.77 × 10⁵ m/s. With one relaxation time, the current's spin polarisation is 42%, in favour of the majority spin.", "The remaining notes are on the crystal's structure and ground state.", "The magnetic order is undecided, since the lowest states are too close to rank with confidence."]}, "run_times": {"this_property": ["r²SCAN single point with band energies, 9 runs (6 atoms, 1,152 k-points, spin-polarised): from 17 s (bands at 225 k-points) to 46 s (bands at 452 k-points) on 16 vCPUs, summing to 4.0 min.", "BoltzTraP2, band interpolation and Boltzmann transport, 4 runs (6 atoms, 14 bands): from 33 s (540 irreducible k-points) to 92 s (1,356 irreducible k-points) on 4 vCPUs (Intel Xeon), summing to 3.5 min.", "Together these used 78 vCPU-minutes."]}}